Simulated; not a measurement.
{"formula": "Rb3LaO3", "space_group": "Imma", "property": "band gap", "method": {"name": "HSE06, without phonons or spin–orbit coupling, but for the values that name the coupling", "program": "dft", "known_error": "In our tests on 150 semiconductors to which it gave 1 to 4 eV, HSE06 missed the measured gap by 0.3 eV on average, and was up to about 1 eV too narrow in ionic ones."}, "values": {"band_gap_eV": 2.51, "gap_type": "direct", "valence_top_at": "Γ", "conduction_bottom_at": "Γ", "least_direct_gap_eV": 2.51, "band_gap_with_spin_orbit_eV": 2.46}, "structure": {"cell": {"a": 7.31, "b": 7.872, "c": 11.687}, "sites": [["Rb", "4e", 0, 0.25, 0.2216], ["Rb", "8f", 0.2549, 0, 0], ["La", "4e", 0, 0.25, 0.7845], ["O", "4e", 0, 0.25, 0.9783], ["O", "8g", 0.25, 0.551, 0.25]], "relaxed_in": "r²SCAN", "starting_structure": "a calculated one from the Alexandria database"}, "ground_state": {"method": "r²SCAN", "program": "dft", "energy_above_hull_meV_per_atom": 29, "band_gap_eV": 1.62, "magnetic_order": "none"}, "notes_on_the_results": {"notes": ["The gap with spin–orbit coupling is HSE06's, less the 0.05 eV that the coupling takes from the gap in r²SCAN on this structure."]}, "run_times": {"this_property": ["HSE06 single point with band energies (14 atoms, 32 k-points, bands at 4 k-points): 28 s on 16 vCPUs (Intel Xeon).", "r²SCAN+SOC single point with band energies (14 atoms, 32 k-points, with a search for the band edges over many further k-points): 18 s on 16 vCPUs (Intel Xeon).", "Together these used 12 vCPU-minutes.", "Of these, the runs added for a study of the band edges with spin–orbit coupling (methods run: r²SCAN+SOC) used 4.8 vCPU-minutes.", "A calculation may also rest on runs that weren't added for it."]}}